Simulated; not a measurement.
{"formula": "Fe2TiAl", "space_group": "Fm-3m", "property": "shifts of the vibrations at Γ with pressure", "method": {"name": "harmonic modes at Γ, from force constants by displacements in r²SCAN, in cells with 2% less and more volume, with the shape and atoms relaxed, in the same magnetic order", "program": "The DFT code, with our own scripts for the modes and their slopes", "known_error": "In our only test on a metal, Sb, the slope was nearly twice the measured one, while in 14 insulators without moments, half of 62 measured slopes, all under 10 cm⁻¹ per GPa, were met within 0.4."}, "notes": ["A Grüneisen parameter is −d ln ν/d ln V, and a slope is that times the frequency over the bulk modulus, both at zero pressure and 0 K.", "In our tests on 20 non-magnetic metals in r²SCAN, 1.5 times the k-points along each axis changed the highest line's Grüneisen parameter by 3% or less in 18, and by 10 and 14% in the other two.", "The magnetic order lowers the symmetry, and so splits some lines. Their means are given.", "In our tests, two codes' Grüneisen parameters differed by up to 0.15 for lines above 170 cm⁻¹, and mostly by up to 0.4 for those from 90 to 150, and none under 90 was compared.", "The k-points can move a metal's low modes far: in our tests a denser mesh raised one by half in one metal, and made a large imaginary one real in another.", "The remaining notes are on the crystal's structure and ground state.", "r²SCAN puts the magnetic metals Cr, Fe and Co too low in energy beside many of their compounds, so one that has been made can seem unstable, most of all where that element is among its competing phases.", "r²SCAN can give a metal moments that are too large, or that the real one lacks, and can choose the wrong order."], "caution": "Some of these results are doubtful; see the notes after them.", "structure": {"cell": {"a": 5.828}, "sites": [["Fe", "8c", 0.25, 0.25, 0.25], ["Ti", "4a", 0, 0, 0], ["Al", "4b", 0.5, 0.5, 0.5]], "relaxed_in": "r²SCAN", "starting_structure": "a calculated one from the Materials Project"}, "values": {"highest_mode_slope_cm-1_per_GPa": 5.1, "highest_mode_gruneisen_parameter": 1.72, "least_gruneisen_parameter_of_modes_from_50_cm-1": 1.43, "modes": [{"frequency_cm-1": 239, "symmetry": "T2g", "allowed_in": "Raman", "gruneisen_parameter": 1.43, "slope_cm-1_per_GPa": 2.9, "kinetic_energy_and_motion": "Fe 100%"}, {"frequency_cm-1": 281, "symmetry": "T1u", "allowed_in": "infrared", "gruneisen_parameter": 1.7, "slope_cm-1_per_GPa": 4.1, "kinetic_energy_and_motion": "Ti 73%, Fe 26%"}, {"frequency_cm-1": 354, "symmetry": "T1u", "allowed_in": "infrared", "gruneisen_parameter": 1.72, "slope_cm-1_per_GPa": 5.1, "kinetic_energy_and_motion": "Al 84%"}], "bulk_modulus_GPa": 118}, "ground_state": {"method": "r²SCAN", "program": "dft", "energy_above_hull_meV_per_atom": 40, "magnetic_order": "ferrimagnetic"}, "notes_on_the_results": {"notes": ["If it's really a metal, free electrons largely hide the infrared lines.", "Its stability wasn't tested further by a spectrum from frozen waves.", "The remaining notes are on the crystal's structure and ground state.", "In its magnetic order, a distortion strains the crystal by up to 0.9% and shifts atoms by up to 0.07 Å, which is averaged out in the structure that is given."]}, "run_times": {"this_property": ["r²SCAN relaxation in a fixed cell, 8 runs (16 atoms, 432 k-points, spin-polarised): from 64 s (4 steps) to 2.1 min (6 steps) on 16 vCPUs (AMD EPYC), summing to 12 min.", "r²SCAN finite-difference Γ-point phonons with their ground state, with its SCF unconverged (16 atoms, 432 k-points, spin-polarised): 44 min on 16 vCPUs (AMD EPYC).", "r²SCAN finite-difference Γ-point phonons with their ground state, 3 runs (16 atoms, 432 k-points, spin-polarised): 56 min to 1.8 h each on 16 vCPUs (AMD EPYC), summing to 4.1 h.", "Together these used 80 vCPU-hours."]}}